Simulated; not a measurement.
{"material": "amorphous SiO₂/largely crystalline HfO₂ with an oxide layer of 50% Al and 50% Be, at 3.6×10¹⁴ cations/cm²", "family": "thinner and thicker dipole layers between amorphous silica and largely crystalline hafnia", "design": {"dopant": "Be", "codopant": "Al", "share": 50, "cations": 4}, "added_cations_1e14_per_cm2": {"Al": 1.81, "Be": 1.81}, "method": "Learned potentials made this structure. NEP89 quenched the two films, and PET-MAD relaxed them, and then, with every mass set to 25 u, melted the middle of the stack at 5000 K, held it at 3200 K for 4.5 ps, cooled it to 1400 K in 9 ps and then to 100 K, and relaxed it. r²SCAN at 500 eV (PAW, Γ point, dipole correction) then relaxed it for up to 12 steps, towards 0.12 eV/Å. Atoms tagged 0 stayed where the potentials put them, and those tagged 2 moved as one body. The undoped stacks' and crystalline oxides' values were calculated beforehand in the DFT code, with the same PAW files. A threshold shift is the vacuum step of a blank, which is the same stack with a layer of HfO₂, less this stack's. The blank's layer has as many cations as this one. What HSE06 adds to the blank is taken from a blank with eight. No cell was tested for whether bonds still join the silica to the hafnia.", "check_against_measurements": "At this dose the method failed its check. With La, Al and Y, mean shifts from the blank were 0.165 V off, where predicting no shift gives 0.166, though the three came out in the measured order. From the stack with no layer, which wasn't the check's zero, they were 0.05 V off. The measured values were interpolated or scaled from other doses, and the other elements and quantities are unchecked at this one. Measured with Al alone, in other stacks: +40 mV for each 10¹⁴/cm² (Suarez-Segovia et al., IEEE Electron Device Letters), and +0.12 V for 0.56 nm of its oxide (Zheng et al., IEEE Transactions on Electron Devices, 2022). No measured shift was compared for Be.", "limits": "There is no silicon channel, gate metal or fixed charge, and the layer was put at the interface by hand. The potentials have no explicit long-range electrostatics. PET-MAD's energies favour large dipoles more than r²SCAN's do, so it probably exaggerates differences between layers. The slab's free faces can set its gap. The melt's height is fixed by an assumed volume for each oxide, which the added thickness mostly repeats.", "note": "This is one small glass. Its step scatters from glass to glass by 0.6 to 1.2 V, depending on the layer, so only the mean of many is a prediction. A state's shares are as the DFT code divides it among the atoms, and another division would give other shares.", "zero_of_the_shifts": "The blank only adds HfO₂ to HfO₂, which should shift nothing, yet its vacuum step lies 0.21 ± 0.05 V from that of the stack with no layer, for an unknown cause. So the zero of these shifts is unsure by about that much, and those from the blank were mostly more negative than the measured ones.", "threshold_shift_of_all_cells_V": {"mean": 0.135, "standard_error": 0.071, "cells": 126, "mean_from_the_stack_with_no_layer": 0.341}, "r2SCAN": {"vacuum_step_hafnia_less_silica_eV": -2.208, "slab_gap_eV": 4.041, "highest_filled_state_shares": {"O": 0.95, "Si": 0.02, "Hf": 0.03, "Al": 0.0, "Be": 0.0}, "lowest_empty_state_shares": {"O": 0.42, "Si": 0.0, "Hf": 0.58, "Al": 0.0, "Be": 0.0}, "threshold_shift_V": 0.416, "largest_force_left_eV_per_angstrom": 0.079, "dopants": {"Al": {"effective_coordination_number": 3.93, "oxygen_bond_angstrom": 1.772, "share_of_its_oxygens_on_Si": 0.12, "share_of_its_oxygens_on_Hf": 0.88}, "Be": {"effective_coordination_number": 2.92, "oxygen_bond_angstrom": 1.562, "share_of_its_oxygens_on_Si": 0.0, "share_of_its_oxygens_on_Hf": 1.0}}, "Si_O_Si_bridges": 43, "oxygens_on_one_Si": 10, "O_O_bonds": 0}, "structure_from_the_learned_potentials": {"cell_angstrom": [10.5, 10.5, 28.0], "elements": "O Si O O O O O O O O O O O Si Si Si O O Si Si O O O O Si Si O Si Si O Si O Si O O O O Si O Si Si O O O Si O O O O O Si O O O O O O O Si O Si O Si O O Si Si Si Si O O O O Hf O O O Hf O O O Hf O O Hf O O Hf Hf O O Hf O O O O Hf O O O O Hf Hf O Hf O Hf Hf O Hf O O O Hf O O Hf O O Hf O O O Hf Hf O Hf O O O O Hf Hf O O Hf O O O O O Hf O O O O O Al Be Be O O Al", "tags": "100110001110111100110010000011100110110001111101011010011110000111001100121121222111221122211111122121222221211212221121221121112212211221112221111111111", "positions_angstrom": [[7.475, 8.21, 12.152], [8.002, 7.991, 6.356], [7.133, 3.147, 7.726], [7.875, 6.546, 9.773], [0.768, 4.52, 9.952], [8.863, 3.274, 5.819], [6.727, 7.056, 5.969], [1.797, 2.548, 8.805], [9.175, 6.604, 13.632], [5.151, 5.944, 13.093], [1.409, 7.1, 10.604], [3.029, 1.208, 6.892], [9.468, 9.193, 13.635], [7.555, 9.388, 11.051], [7.271, 1.778, 11.738], [2.486, 7.135, 14.299], [7.755, 9.486, 5.694], [6.931, 1.698, 5.47], [4.597, 5.064, 11.837], [2.075, 8.331, 11.45], [6.109, 5.636, 8.102], [7.339, 0.576, 7.83], [8.435, 2.782, 12.258], [2.779, 5.827, 8.707], [5.842, 5.8, 6.515], [6.678, 1.872, 8.597], [9.803, 2.257, 8.274], [6.895, 0.259, 6.271], [4.707, 8.974, 9.786], [0.407, 3.605, 12.813], [10.012, 2.401, 12.236], [10.271, 7.116, 8.487], [10.006, 3.238, 6.956], [0.886, 9.406, 11.718], [3.532, 1.056, 13.135], [5.298, 10.439, 6.274], [5.761, 5.165, 10.694], [4.57, 2.272, 13.248], [10.113, 4.796, 7.402], [2.876, 5.554, 7.108], [8.895, 7.682, 9.145], [6.928, 2.111, 10.174], [7.918, 0.298, 11.729], [6.084, 9.664, 10.367], [8.378, 7.998, 13.498], [1.456, 10.034, 14.173], [8.03, 8.326, 7.94], [3.149, 5.382, 11.193], [1.516, 6.285, 6.522], [3.892, 7.561, 15.095], [0.269, 10.012, 13.105], [4.183, 9.732, 8.439], [6.082, 1.829, 12.845], [0.881, 2.665, 6.307], [4.234, 6.1, 6.384], [8.869, 8.937, 10.169], [2.634, 7.8, 12.854], [3.382, 8.965, 10.714], [1.978, 5.654, 10.113], [3.01, 3.944, 6.914], [10.464, 6.344, 7.063], [6.355, 4.455, 5.699], [4.367, 0.51, 7.477], [4.32, 3.546, 12.312], [10.454, 2.108, 10.719], [6.275, 6.222, 9.58], [2.219, 2.569, 7.226], [7.271, 3.165, 6.114], [0.395, 2.952, 9.462], [5.228, 7.462, 9.584], [9.401, 7.14, 6.057], [5.075, 1.674, 8.38], [1.367, 2.21, 15.414], [9.211, 10.017, 22.102], [5.851, 7.764, 17.076], [0.198, 9.831, 18.165], [5.71, 8.553, 20.709], [9.248, 5.943, 18.424], [2.211, 0.776, 20.522], [2.211, 3.301, 20.711], [7.461, 0.81, 22.478], [5.768, 6.678, 14.803], [2.063, 9.749, 16.611], [9.436, 6.854, 16.619], [7.46, 7.434, 20.999], [3.959, 6.061, 22.47], [7.486, 7.165, 18.834], [2.811, 0.665, 14.98], [2.211, 10.018, 22.104], [3.962, 8.869, 22.53], [9.209, 0.77, 20.519], [3.985, 8.786, 16.947], [2.365, 7.248, 17.211], [6.191, 3.007, 16.613], [1.104, 7.536, 15.036], [2.514, 5.528, 14.115], [0.557, 3.029, 17.15], [3.961, 0.811, 22.474], [2.211, 8.551, 20.712], [7.551, 1.911, 18.965], [5.711, 6.027, 20.517], [1.362, 4.012, 14.43], [3.96, 2.186, 21.003], [9.21, 3.296, 20.714], [5.711, 4.77, 22.099], [7.458, 3.62, 22.529], [3.959, 7.437, 21.001], [0.643, 8.174, 16.879], [7.46, 8.868, 22.526], [2.321, 5.688, 18.402], [3.728, 9.785, 18.641], [0.462, 3.618, 22.529], [0.338, 4.638, 18.382], [5.712, 10.019, 22.102], [9.212, 8.548, 20.711], [0.458, 6.059, 22.479], [9.062, 0.542, 18.431], [4.11, 4.519, 18.531], [9.214, 6.02, 20.518], [2.077, 0.284, 18.427], [2.205, 6.025, 20.52], [3.961, 3.62, 22.529], [2.269, 4.362, 16.71], [5.628, 6.059, 18.365], [0.46, 7.431, 21.004], [5.226, 5.31, 16.386], [4.115, 3.357, 16.781], [4.021, 7.06, 18.908], [0.461, 8.867, 22.53], [7.46, 6.062, 22.47], [4.103, 2.758, 14.81], [2.21, 4.769, 22.102], [7.46, 2.183, 21.004], [10.261, 4.464, 15.53], [2.96, 1.859, 17.496], [0.461, 2.182, 21.003], [5.71, 3.303, 20.708], [0.4, 7.179, 18.815], [10.286, 1.046, 13.026], [0.534, 1.853, 18.815], [5.713, 0.777, 20.522], [9.211, 4.768, 22.103], [0.458, 0.808, 22.474], [7.888, 9.668, 17.808], [7.394, 5.275, 15.189], [4.405, 10.279, 15.77], [7.634, 4.69, 17.886], [7.623, 2.921, 17.602], [7.149, 8.375, 17.776], [6.577, 4.486, 16.18], [7.206, 7.999, 14.638], [9.154, 2.185, 17.018], [9.093, 5.786, 15.148]]}, "structure_after_r2SCAN": {"cell_angstrom": [10.5, 10.5, 28.0], "elements": "O Si O O O O O O O O O O O Si Si Si O O Si Si O O O O Si Si O Si Si O Si O Si O O O O Si O Si Si O O O Si O O O O O Si O O O O O O O Si O Si O Si O O Si Si Si Si O O O O Hf O O O Hf O O O Hf O O Hf O O Hf Hf O O Hf O O O O Hf O O O O Hf Hf O Hf O Hf Hf O Hf O O O Hf O O Hf O O Hf O O O Hf Hf O Hf O O O O Hf Hf O O Hf O O O O O Hf O O O O O Al Be Be O O Al", "tags": "100110001110111100110010000011100110110001111101011010011110000111001100121121222111221122211111122121222221211212221121221121112212211221112221111111111", "positions_angstrom": [[7.567, 8.138, 12.207], [8.002, 7.991, 6.356], [7.133, 3.147, 7.726], [7.862, 6.554, 9.784], [0.769, 4.482, 9.979], [8.863, 3.274, 5.819], [6.727, 7.056, 5.969], [1.797, 2.548, 8.805], [9.278, 6.478, 13.698], [5.242, 5.714, 13.121], [1.46, 7.029, 10.654], [3.029, 1.208, 6.892], [9.525, 9.074, 13.738], [7.584, 9.315, 11.094], [7.333, 1.718, 11.735], [2.638, 6.94, 14.31], [7.755, 9.486, 5.694], [6.931, 1.698, 5.47], [4.627, 4.917, 11.824], [2.152, 8.236, 11.502], [6.109, 5.636, 8.102], [7.339, 0.576, 7.83], [8.515, 2.697, 12.27], [2.779, 5.827, 8.707], [5.842, 5.8, 6.515], [6.678, 1.872, 8.597], [9.803, 2.257, 8.274], [6.895, 0.259, 6.271], [4.718, 8.945, 9.784], [0.518, 3.442, 12.874], [10.086, 2.282, 12.254], [10.271, 7.116, 8.487], [10.006, 3.238, 6.956], [0.954, 9.284, 11.824], [3.611, 0.908, 13.191], [5.298, 10.439, 6.274], [5.776, 5.091, 10.674], [4.632, 2.15, 13.259], [10.113, 4.796, 7.402], [2.876, 5.554, 7.108], [8.895, 7.682, 9.145], [6.96, 2.064, 10.182], [7.944, 0.228, 11.764], [6.106, 9.585, 10.413], [8.458, 7.862, 13.551], [1.498, 9.908, 14.28], [8.03, 8.326, 7.94], [3.182, 5.27, 11.19], [1.516, 6.285, 6.522], [4.049, 7.316, 15.127], [0.323, 9.893, 13.193], [4.183, 9.732, 8.439], [6.152, 1.773, 12.849], [0.881, 2.665, 6.307], [4.234, 6.1, 6.384], [8.894, 8.915, 10.187], [2.759, 7.671, 12.89], [3.411, 8.926, 10.742], [2.004, 5.59, 10.119], [3.01, 3.944, 6.914], [10.464, 6.344, 7.063], [6.355, 4.455, 5.699], [4.367, 0.51, 7.477], [4.311, 3.396, 12.3], [10.518, 2.031, 10.726], [6.272, 6.193, 9.584], [2.219, 2.569, 7.226], [7.271, 3.165, 6.114], [0.396, 2.918, 9.47], [5.209, 7.42, 9.596], [9.401, 7.14, 6.057], [5.075, 1.674, 8.38], [1.54, 2.004, 15.452], [9.424, 9.615, 22.186], [6.034, 7.474, 17.171], [0.417, 9.505, 18.274], [5.924, 8.151, 20.793], [9.448, 5.628, 18.488], [2.424, 0.374, 20.606], [2.425, 2.9, 20.795], [7.675, 0.408, 22.562], [5.905, 6.389, 14.833], [2.255, 9.476, 16.666], [9.611, 6.595, 16.704], [7.673, 7.033, 21.083], [4.172, 5.659, 22.554], [7.682, 6.831, 18.917], [2.945, 0.451, 15.033], [2.425, 9.616, 22.188], [4.175, 8.467, 22.614], [9.422, 0.369, 20.603], [4.199, 8.544, 16.946], [2.572, 6.96, 17.282], [6.382, 2.725, 16.672], [1.286, 7.343, 15.099], [2.635, 5.336, 14.125], [0.744, 2.725, 17.218], [4.174, 0.409, 22.558], [2.424, 8.15, 20.796], [7.758, 1.572, 19.032], [5.925, 5.626, 20.601], [1.505, 3.808, 14.475], [4.174, 1.784, 21.087], [9.424, 2.894, 20.798], [5.924, 4.368, 22.183], [7.671, 3.219, 22.613], [4.173, 7.035, 21.085], [0.848, 7.882, 16.958], [7.673, 8.467, 22.61], [2.51, 5.393, 18.463], [3.942, 9.48, 18.672], [0.676, 3.216, 22.613], [0.514, 4.309, 18.447], [5.925, 9.618, 22.186], [9.426, 8.146, 20.795], [0.672, 5.657, 22.563], [9.277, 0.216, 18.501], [4.314, 4.184, 18.601], [9.428, 5.618, 20.602], [2.289, -0.026, 18.484], [2.418, 5.623, 20.604], [4.175, 3.218, 22.612], [2.458, 4.096, 16.782], [5.818, 5.736, 18.435], [0.674, 7.029, 21.088], [5.396, 5.024, 16.448], [4.296, 3.083, 16.84], [4.209, 6.697, 19.008], [0.675, 8.466, 22.614], [7.674, 5.66, 22.554], [4.245, 2.61, 14.84], [2.424, 4.367, 22.186], [7.673, 1.782, 21.088], [10.426, 4.268, 15.576], [3.131, 1.559, 17.523], [0.675, 1.781, 21.087], [5.924, 2.901, 20.792], [0.626, 6.822, 18.898], [10.342, 0.923, 13.048], [0.741, 1.525, 18.882], [5.927, 0.375, 20.606], [9.424, 4.366, 22.186], [0.672, 0.406, 22.558], [8.122, 9.32, 17.906], [7.558, 5.036, 15.251], [4.571, 10.05, 15.78], [7.846, 4.363, 17.965], [7.81, 2.597, 17.665], [7.351, 8.04, 17.864], [6.747, 4.204, 16.222], [7.268, 7.779, 14.676], [9.355, 1.883, 17.089], [9.247, 5.592, 15.187]]}, "run_times": ["melt and quench of 2 cells with the learned potential PET-MAD, 64 runs (153 atoms): 2,022 to 5,559 s each on 4 vCPUs (AMD EPYC, Intel Xeon).", "r²SCAN relaxation, 128 runs (153 atoms): 87 to 717 s each on 16 vCPUs (AMD EPYC, Intel Xeon).", "HSE06 single point, 4 runs (153 atoms): 352 to 826 s each on 16 vCPUs (AMD EPYC, Intel Xeon)."]}